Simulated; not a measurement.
{"formula": "CaYIr6B4", "space_group": "Pmmm", "property": "Mössbauer parameters", "of": {"nucleus": "193Ir"}, "method": {"name": "r²SCAN", "program": "dft", "known_error": "These runs use the DFT code's usual PAW data, as the ground state did."}, "notes": ["The hyperfine field rests on the calculated magnetic order, leaves out its orbital and dipolar parts, which can be as large, and isn't given as a value. It has hardly been tested at this nucleus, and may be several times off.", "Spin–orbit coupling is left out, which can move the gradients at and beside Ir. In our tests it moved some heavy elements' by next to nothing, and Bi's in Bi₂Se₃ by over half.", "The gradients are those of the magnetic state, whose order, uneven filling of the orbitals or slight distortion can give a site a gradient or an asymmetry that the structure's symmetry forbids."], "caution": "Some of these results are doubtful; see the notes after them.", "structure": {"cell": {"a": 2.937, "b": 5.6, "c": 9.693}, "sites": [["Ca", "1a", 0, 0, 0], ["Y", "1g", 0, 0.5, 0.5], ["Ir", "1d", 0.5, 0, 0.5], ["Ir", "1f", 0.5, 0.5, 0], ["Ir", "4v", 0.5, 0.2527, 0.2532], ["B", "2q", 0, 0, 0.3316], ["B", "2r", 0, 0.5, 0.1653]], "relaxed_in": "r²SCAN", "starting_structure": "a calculated one, made by putting other elements into a structure from the Materials Project or the Crystallography Open Database and relaxing it with the learned potential PET-OMat"}, "values": {"sites": {"Ir1": {"isomer_shift_mm_per_s": -0.18, "quadrupole_splitting_mm_per_s": 1.02, "Vzz_1e21_V_per_m2": 6.4, "asymmetry": 0.47, "Vzz_axis": "along a", "contact_hyperfine_field_T": null}, "Ir2": {"isomer_shift_mm_per_s": -0.16, "quadrupole_splitting_mm_per_s": -0.58, "Vzz_1e21_V_per_m2": -3.6, "asymmetry": 0.55, "Vzz_axis": "along c", "contact_hyperfine_field_T": null}, "Ir3": {"isomer_shift_mm_per_s": -0.16, "quadrupole_splitting_mm_per_s": -0.75, "Vzz_1e21_V_per_m2": -4.46, "asymmetry": 0.78, "Vzz_axis": "at 43° to its shortest bond (to B)", "contact_hyperfine_field_T": null}}, "mean_isomer_shift_mm_per_s": -0.16}, "ground_state": {"method": "r²SCAN", "program": "dft", "energy_above_hull_meV_per_atom": 19, "magnetic_order": "ferromagnetic", "kind_of_order_is_decided_in_this_method": false}, "notes_on_the_results": {"notes": ["The parameters are for atoms at rest. Velocities are for the γ ray of 73 keV. The splitting has the sign of eQVzz, for the ground level's tabulated quadrupole moment Q of +751 mb (Stone, IAEA, INDC(NDS)-0833, 2021). A site's number counts its element's sites in the structure's order.", "At Ir1 the calculation gives a contact hyperfine field of −1.0 T, counted as positive along the crystal's net spin moment.", "At Ir2, a coarser mesh of k-points changes the quadrupole splitting by 0.05 mm/s.", "At Ir2 the calculation gives a contact hyperfine field of −0.5 T, counted as positive along the crystal's net spin moment.", "At Ir3, a coarser mesh of k-points changes the quadrupole splitting by 0.09 mm/s.", "At Ir3 the calculation gives a contact hyperfine field of −0.8 T, counted as positive along the crystal's net spin moment.", "By Löwdin's projections in the DFT code, Ir1's d orbitals hold 7.86 electrons, and dxy + dx²−y² − (dxz + dyz)/2 − dz² is +0.13, with z along the axis of Vzz; Ir2's d orbitals hold 7.88 electrons, and dxy + dx²−y² − (dxz + dyz)/2 − dz² is +0.31, with z along the axis of Vzz; Ir3's d orbitals hold 7.87 electrons, and dxy + dx²−y² − (dxz + dyz)/2 − dz² is +0.28, with z along the axis of Vzz. These counts move charge from anions to cations, so they compare only between sites with like neighbours, and to about 0.03 electron. A positive imbalance makes Vzz more positive, but uneven p orbitals, which aren't counted, often outweigh it.", "The isomer shift is against Ir metal, from the density at the nucleus by a straight line that is fitted to the measured shifts of 7 sites. So few sites make the known error itself unsure, and five of them are complex ions, which we calculated in salts of our own choice.", "The remaining notes are on the crystal's structure and ground state.", "The magnetic order is undecided, since no order with opposed spins was tried. DFT often gives a metal weak moments that the real one lacks, so this one's may not be real."]}, "run_times": {"this_property": ["r²SCAN single point with electric field gradients (12 atoms, 1,190 k-points, spin-polarised): 1.7 min on 16 vCPUs (Intel Xeon).", "r²SCAN single point with electric field gradients on a coarser k-mesh as a check (12 atoms, 560 k-points, spin-polarised): 3.6 min on 4 vCPUs (Intel Xeon).", "r²SCAN single point (12 atoms, 560 k-points, spin-polarised): 24 s on 16 vCPUs (AMD EPYC).", "Together these used 49 vCPU-minutes."]}}